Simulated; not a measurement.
{"formula": "Ba2HfO4", "space_group": "Pbam", "property": "barrier to an ion's migration", "of": {"ion": "Ba", "charge": 2, "mechanism": "vacancy", "path": "the easiest"}, "method": {"name": "r²SCAN in a supercell, on paths from nudged elastic bands in the learned potential PET-MAD", "program": "The DFT code, with UPET 0.3.1 and ASE 3.30 for the paths", "known_error": "For doubly charged ions in crystals without moments we have compared only four barriers with measurements, which plain r²SCAN missed by 0.1 to 0.3 eV, three of them too low."}, "notes": ["The barrier is the least energy, above the lowest form of one isolated vacancy, at which the hops that were found join into an endless path. The energy to make the vacancy, its binding to other defects, and zero-point motion are left out.", "The supercell has 56 atoms and repeats every 9.4 Å, with the crystal's lattice held. The vacancy is made by removing Ba²⁺, against a uniform background charge, so no polaron goes with it.", "The potential's own figures, the neighbours at the saddle and the size corrections come from structures that the learned potential PET-MAD relaxed and DFT didn't. The potential was trained on r²SCAN, and has no notion of charge.", "Each energy has its own size correction, for the strain between the defect and its periodic copies, which the potential finds in a cell of 224 atoms. By a sum over point charges, the charge's interaction with its copies makes the barrier too high by about 0.8 eV divided by the static permittivity, which wasn't calculated.", "The search follows a limited number of forms and hops, and can miss a lower path.", "Fixed settings of the search for hops, unless a run says otherwise: BFGS relaxes the defect's forms to 0.015 eV/Å or for 150 steps, whichever comes first. Each hop is first relaxed halfway along, in up to 5 of the roomiest ways past the atoms in between. Only hops that may bear on a barrier, and a few more, get a band, by one of those ways. Another way gets one only if its middle lies below that band's top, so a lower way can be missed. A band starts with 5 to 9 images between its ends, and has springs of 1 eV/Å² and the improved tangent. FIRE moves it to 0.3 eV/Å or for 25 steps, and then, with its top image climbing and looser limits for the others, to 0.04 eV/Å or for 80 steps. A band that passes a resting place is split there. A top image that hasn't settled is then moved on its own, by BFGS. A hop is given up if its ends relax to other places, if over 0.12 eV/Å is left on its top image, or if an atom jumps over 2.2 Å between images. In a larger cell BFGS relaxes each form and saddle to 0.01 eV/Å or for 110 steps, with a saddle kept from moving along its unstable mode, or along its band if none is found. It counts as lost there if its fastest atom's distance to one of its 4 nearest neighbours changes by over 0.3 Å. Any band still running 120 minutes into the search is stopped, and so is any relaxation at 180 minutes.", "Fixed settings of the denser bands in PET-MAD: up to 12 hops that still have no saddle, and may decide the easiest path or the barrier that was asked for, get such bands from two starts, and keep the lower. Those have 7 to 35 images between their ends, whatever number the run has set, and springs of 5 eV/Å². FIRE moves them whole for up to 250 steps, and only then do their top images climb, by BFGS. They are given up 220 minutes into the search, and in this potential the search's other two limits on time are 180 minutes longer than usual.", "Fixed settings of DFT's correction of a hop: it takes up to 10 quasi-Newton steps, which start from the potential's force constants and move no atom over 0.2 Å. They end once the next is predicted to change the energy by under 0.02 eV, or 0.06 after the last that is allowed, and that change is added. A saddle whose first forces reach 0.15 eV/Å (rms) is also tested by a step off it, if any step is left.", "The values leave out spin–orbit coupling.", "The remaining notes are on the crystal's structure and ground state.", "The gap in r²SCAN is typically 20 to 30% too narrow, by our tests."], "caution": "Some of these results are doubtful; see the notes after them.", "values": {"barrier_eV": 0.43, "path_crosses_the_crystal": "along c", "hops_calculated_in_DFT": [{"between": "two Ba sites", "length_Å": 3.42, "direction": "along c", "saddle_above_the_lowest_form_eV": 0.43}], "neighbours_of_the_moving_ion": {"at_the_limiting_saddle": "4 O at 2.38 to 2.77 Å, 2 more O at 3.22 Å and 3 Hf at 3.53 to 4.00 Å", "nearest_other_atom_there": "Ba at 3.74 Å", "nearest_O_there_had_they_not_moved": "2.25 to 2.85 Å", "nearest_O_when_it_is_on_its_lattice_site": "6 at 2.62 to 2.86 Å"}, "size_correction_in_the_barrier_eV": -0.11, "by_the_learned_potential_alone": {"barrier_eV": 0.42, "energies_along_the_limiting_hop_without_size_correction_eV": [0.01, 0.17, 0.46, 0.52, 0.53, 0.47, 0.4, 0.11, 0.01], "limiting_hop_bows_by_Å": 0.5}}, "structure": {"cell": {"a": 6.434, "b": 10.695, "c": 3.423}, "sites": [["Ba", "4g", 0.0623, 0.3229, 0], ["Hf", "2b", 0, 0, 0.5], ["O", "4g", 0.1966, 0.0477, 0], ["O", "4h", 0.1274, 0.8236, 0.5]], "relaxed_in": "r²SCAN", "starting_structure": "a guess, made by putting other elements into a known structure and scaling its cell"}, "ground_state": {"method": "r²SCAN", "program": "dft", "energy_above_hull_meV_per_atom": 143, "magnetic_order": "none"}, "notes_on_the_results": {"notes": ["For the vacancy and the saddle, DFT's energy is that of a structure which the potential relaxed and DFT didn't, since DFT's forces on it were already small.", "On the potential's vacancy and saddle, r²SCAN found forces of 0.09 eV/Å (rms), for which the change from relaxing, under 0.02 eV, was only estimated.", "Of 5 candidate hops, the potential has a finished band for 3. With no correction for the cell's size, it has the limiting hop's top at 0.53 eV. The lowest hops that this calculation left to the potential are one of 3.58 Å in the ab plane, with its top at 1.00 eV; one of 3.87 Å in the ab plane, at 1.41 eV. Those with no finished band include one of 5.17 Å, whose roughly relaxed middle lies at 3.43 eV.", "By the potential alone, on structures that it relaxed and with its size corrections, joining hops into one network in the ac plane takes 0.48 eV more than its own easiest path.", "Joining hops into one network in all three directions takes 1.46 eV, by a calculation that rests partly on structures which only the potential relaxed.", "In the supercell the potential has 0.53 eV for the saddle that limits its own easiest path, and on the same structures, with no atom moved, a second potential, PET-OMat, has 0.49 eV.", "The remaining notes are on the crystal's structure and ground state.", "The crystal lies 143 meV per atom above another structure of this formula, one from the Materials Project in space group I4/mmm."]}, "run_times": {"this_property": ["The learned potential PET-MAD, relaxations and nudged elastic bands for a vacancy's hops, then single points of the smaller cell in PET-OMat (55 atoms, at least 3 paths, minima and saddles relaxed again with 223 atoms): 4.0 min on 16 vCPUs (AMD EPYC).", "The learned potential PET-MAD, finite-difference Hessian to precondition DFT's steps, 2 runs (55 atoms): 60 to 61 s each on 4 vCPUs (AMD EPYC).", "r²SCAN single point, 2 runs (55 atoms, 1 k-point, charged cell): 21 s each on 4 vCPUs (AMD EPYC).", "Together these used 75 vCPU-minutes."]}}